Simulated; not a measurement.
{"material": "amorphous SiO₂/largely crystalline HfO₂ with an oxide layer of 50% Ce and 50% Ga", "family": "dipole layers between amorphous silica and largely crystalline hafnia", "design": {"dopant": "Ce", "codopant": "Ga", "share": 50}, "added_cations_1e14_per_cm2": {"Ce": 3.63, "Ga": 3.63}, "method": "Learned potentials made this structure. NEP89 quenched the two films, and PET-MAD relaxed them, and then, with every mass set to 25 u, melted the middle of the stack at 5000 K, held it at 3200 K for 4.5 ps, cooled it to 1400 K in 9 ps and then to 100 K, and relaxed it. r²SCAN at 500 eV (PAW, Γ point, dipole correction) then relaxed it for up to 12 steps, towards 0.12 eV/Å. Atoms tagged 0 stayed where the potentials put them, and those tagged 2 moved as one body. The undoped stacks' and crystalline oxides' values were calculated beforehand in the DFT code, with the same PAW files. A threshold shift is the vacuum step of a blank, which is the same stack with a layer of HfO₂, less this stack's.", "check_against_measurements": "This method missed its check: for six elements, differences between mean shifts were 0.32 V off, where 0.25 was allowed and predicting no change gives 0.44. That supports a large change's direction, and not its size. The other quantities are unchecked. No measured shift was compared for Ce. No measured shift was compared for Ga.", "limits": "There is no silicon channel, gate metal or fixed charge, and the layer was put at the interface by hand. The potentials have no explicit long-range electrostatics. PET-MAD's energies favour large dipoles more than r²SCAN's do, so it probably exaggerates differences between layers. The slab's free faces can set its gap. The melt's height is fixed by an assumed volume for each oxide, which the added thickness mostly repeats.", "note": "This is one small glass. Its step scatters from glass to glass by 0.6 to 1.2 V, depending on the layer, so only the mean of many is a prediction. A state's shares are as the DFT code divides it among the atoms, and another division would give other shares.", "zero_of_the_shifts": "The blank only adds HfO₂ to HfO₂, which should shift nothing, yet its vacuum step lies 0.26 ± 0.05 V from that of the stack with no layer, for an unknown cause. So the zero of these shifts is unsure by about that much, and those from the blank were mostly more negative than the measured ones. This layer's mean shift is negative from the blank and positive from the stack with no layer, so the calculation doesn't show which way it moves a threshold.", "threshold_shift_of_all_cells_V": {"mean": -0.253, "standard_error": 0.059, "cells": 126, "mean_from_the_stack_with_no_layer": 0.024}, "r2SCAN": {"vacuum_step_hafnia_less_silica_eV": -1.748, "slab_gap_eV": 1.687, "highest_filled_state_shares": {"O": 0.92, "Si": 0.01, "Hf": 0.03, "Ga": 0.01, "Ce": 0.03}, "lowest_empty_state_shares": {"O": 0.03, "Si": 0.0, "Hf": 0.0, "Ga": 0.0, "Ce": 0.96}, "threshold_shift_V": 0.722, "largest_force_left_eV_per_angstrom": 0.094, "dopants": {"Ce": {"effective_coordination_number": 4.41, "oxygen_bond_angstrom": 2.207, "share_of_its_oxygens_on_Si": 0.29, "share_of_its_oxygens_on_Hf": 0.71}, "Ga": {"effective_coordination_number": 4.49, "oxygen_bond_angstrom": 1.899, "share_of_its_oxygens_on_Si": 0.11, "share_of_its_oxygens_on_Hf": 0.84}}, "Si_O_Si_bridges": 43, "oxygens_on_one_Si": 10, "O_O_bonds": 0}, "structure_from_the_learned_potentials": {"cell_angstrom": [10.5, 10.5, 29.0], "elements": "O Si O Si O O O O O O Si O Si O O O O Si O Si O O O Si O O Si O O O O Si Si Si O O Si O Si O O O O O O O Si Si Si O Si O Si Si O Si O O O O Si O Si Si O O O O O O Si O O Hf O O O O O O O Hf O O Hf O O Hf Hf Hf Hf O O O O O Hf O O O O O Hf O Hf Hf Hf O Hf O Hf Hf O O O Hf O Hf Hf O O O O Hf O O O O O O Hf O O Hf O O Hf O O Hf Hf O O O O Ga Ga O O O Ce Ce O O Ce O O Ga O Ce O O Ga O O O", "tags": "1000110001011011010110111001100111110001110011100010011110000100000001001121121222111222111222112121122121211221121121122122122221122211211222111111111111111111111111", "positions_angstrom": [[3.075, 5.636, 11.082], [8.499, 0.38, 6.412], [6.005, 5.307, 8.005], [9.253, 5.872, 6.948], [6.691, 1.78, 12.117], [6.842, 3.589, 10.005], [2.183, 1.842, 8.193], [8.112, 10.235, 7.856], [0.698, 2.908, 6.273], [6.163, 8.937, 9.153], [9.8, 2.844, 7.12], [1.866, 5.445, 13.549], [1.007, 2.194, 9.3], [5.594, 0.103, 7.386], [2.933, 3.069, 11.683], [0.596, 2.715, 12.642], [1.512, 9.627, 7.862], [6.314, 8.223, 10.583], [10.091, 1.973, 8.456], [9.136, 7.184, 9.86], [4.298, 4.008, 9.588], [7.318, 10.379, 5.4], [6.868, 0.8, 9.86], [6.698, 3.366, 11.626], [9.849, 8.576, 10.446], [7.854, 5.862, 6.115], [1.434, 7.113, 6.098], [1.337, 1.207, 10.565], [2.812, 8.127, 9.81], [1.994, 0.681, 5.833], [9.397, 4.352, 7.486], [1.554, 10.337, 13.898], [1.831, 1.893, 11.969], [3.901, 4.217, 11.131], [2.38, 9.239, 14.75], [5.042, 7.319, 10.968], [5.011, 2.874, 6.198], [5.503, 6.865, 5.897], [4.252, 7.87, 5.905], [7.612, 7.265, 10.472], [2.8, 7.818, 12.387], [0.909, 3.675, 9.953], [9.069, 6.907, 8.211], [4.816, 9.271, 5.189], [9.937, 5.992, 10.589], [6.964, 10.251, 15.012], [7.18, 0.391, 11.417], [2.5, 8.381, 8.254], [2.096, 2.129, 6.589], [8.59, 2.023, 6.39], [3.421, 7.257, 11.038], [5.71, 4.23, 5.616], [5.738, 3.947, 8.881], [9.767, 7.166, 14.283], [9.268, 7.984, 12.935], [9.725, 9.224, 11.959], [9.496, 5.573, 13.985], [1.685, 7.072, 7.718], [0.053, 6.23, 5.98], [9.991, 10.393, 6.106], [1.025, 9.971, 6.332], [4.474, 0.372, 16.246], [6.66, 10.376, 8.568], [6.28, 5.552, 6.404], [3.852, 8.416, 7.372], [5.303, 1.534, 5.316], [3.381, 3.003, 6.163], [5.571, 2.79, 7.742], [1.128, 8.597, 5.503], [2.482, 0.785, 12.946], [5.718, 0.02, 5.763], [2.946, 6.941, 5.412], [3.19, 2.807, 14.67], [5.714, 4.979, 16.051], [6.36, 9.264, 21.991], [6.247, 0.069, 18.048], [2.726, 5.424, 18.272], [6.357, 4.017, 21.992], [6.48, 7.826, 16.87], [8.11, 3.691, 23.803], [8.11, 8.942, 23.804], [4.608, 5.131, 22.286], [2.812, 0.259, 18.141], [5.565, 5.437, 18.062], [9.935, 1.114, 19.53], [9.858, 9.265, 21.987], [1.116, 1.249, 23.751], [8.108, 10.38, 22.278], [4.456, 9.563, 18.129], [0.975, 4.299, 18.316], [6.362, 1.256, 19.646], [9.862, 1.29, 21.796], [4.61, 1.249, 23.75], [2.856, 4.018, 21.993], [1.38, 3.901, 16.399], [2.356, 2.817, 18.794], [4.61, 10.379, 22.278], [1.176, 0.463, 20.226], [1.107, 3.689, 23.811], [8.654, 7.737, 15.354], [1.261, 8.03, 19.796], [6.359, 6.541, 21.801], [2.858, 7.795, 23.382], [7.823, 5.045, 20.103], [2.858, 2.542, 23.378], [4.192, 4.001, 18.708], [9.859, 2.544, 23.379], [5.275, 4.107, 12.014], [2.833, 7.308, 14.28], [1.104, 8.942, 23.805], [1.109, 5.129, 22.285], [10.117, 6.965, 19.725], [1.016, 0.659, 15.215], [2.861, 1.295, 21.79], [8.004, 7.47, 19.237], [2.925, 6.949, 19.566], [4.605, 3.689, 23.806], [6.268, 6.506, 19.674], [6.515, 8.256, 14.944], [9.862, 4.014, 21.992], [8.102, 1.252, 23.748], [1.027, 5.428, 20.156], [1.115, 6.501, 23.754], [1.108, 10.381, 22.277], [4.511, 5.378, 20.248], [2.863, 6.545, 21.798], [2.857, 9.269, 21.996], [9.858, 6.541, 21.801], [8.111, 6.501, 23.756], [8.168, 0.323, 20.147], [8.363, 7.028, 17.229], [6.357, 1.291, 21.792], [4.61, 8.938, 23.804], [6.36, 7.793, 23.383], [4.788, 7.909, 19.482], [9.858, 5.604, 18.205], [9.859, 7.797, 23.38], [4.533, 10.496, 20.056], [2.964, 8.158, 17.714], [6.357, 2.544, 23.376], [8.111, 5.131, 22.283], [4.609, 6.498, 23.76], [3.827, 5.654, 15.387], [10.364, 0.3, 17.804], [4.7, 2.469, 19.827], [8.295, 4.093, 18.557], [2.925, 1.25, 19.837], [7.764, 5.117, 17.004], [6.811, 3.508, 15.069], [8.707, 0.002, 11.804], [2.677, 1.776, 16.289], [1.09, 9.254, 17.081], [7.238, 2.554, 18.396], [10.036, 8.035, 17.828], [0.454, 4.678, 11.853], [0.71, 7.426, 14.952], [6.646, 6.114, 14.571], [7.81, 4.77, 14.019], [4.69, 8.053, 14.489], [6.344, 1.37, 16.092], [9.901, 3.045, 18.921], [7.94, 4.086, 12.342], [2.439, 4.453, 14.952], [4.723, 3.243, 16.887], [6.411, 9.451, 11.7], [0.481, 9.795, 12.797]]}, "structure_after_r2SCAN": {"cell_angstrom": [10.5, 10.5, 29.0], "elements": "O Si O Si O O O O O O Si O Si O O O O Si O Si O O O Si O O Si O O O O Si Si Si O O Si O Si O O O O O O O Si Si Si O Si O Si Si O Si O O O O Si O Si Si O O O O O O Si O O Hf O O O O O O O Hf O O Hf O O Hf Hf Hf Hf O O O O O Hf O O O O O Hf O Hf Hf Hf O Hf O Hf Hf O O O Hf O Hf Hf O O O O Hf O O O O O O Hf O O Hf O O Hf O O Hf Hf O O O O Ga Ga O O O Ce Ce O O Ce O O Ga O Ce O O Ga O O O", "tags": "1000110001011011010110111001100111110001110011100010011110000100000001001121121222111222111222112121122121211221121121122122122221122211211222111111111111111111111111", "positions_angstrom": [[3.068, 5.7, 11.101], [8.499, 0.38, 6.412], [6.005, 5.307, 8.005], [9.253, 5.872, 6.948], [6.609, 1.826, 12.111], [6.834, 3.598, 10.01], [2.183, 1.842, 8.193], [8.112, 10.235, 7.856], [0.698, 2.908, 6.273], [6.143, 8.958, 9.175], [9.8, 2.844, 7.12], [1.558, 5.705, 13.421], [1.007, 2.216, 9.278], [5.594, 0.103, 7.386], [2.878, 3.153, 11.652], [0.508, 2.767, 12.576], [1.512, 9.627, 7.862], [6.282, 8.259, 10.606], [10.091, 1.973, 8.456], [9.085, 7.263, 9.82], [4.29, 4.053, 9.575], [7.318, 10.379, 5.4], [6.806, 0.826, 9.849], [6.647, 3.41, 11.626], [9.777, 8.691, 10.317], [7.854, 5.862, 6.115], [1.434, 7.113, 6.098], [1.33, 1.248, 10.554], [2.825, 8.154, 9.797], [1.994, 0.681, 5.833], [9.397, 4.352, 7.486], [1.365, 10.505, 13.822], [1.782, 1.988, 11.935], [3.869, 4.276, 11.105], [2.12, 9.434, 14.754], [5.015, 7.378, 11.044], [5.011, 2.874, 6.198], [5.503, 6.865, 5.897], [4.252, 7.87, 5.905], [7.578, 7.304, 10.474], [2.677, 7.944, 12.324], [0.905, 3.71, 9.898], [9.069, 6.907, 8.211], [4.816, 9.271, 5.189], [9.896, 6.104, 10.571], [6.642, 10.495, 14.796], [7.111, 0.45, 11.404], [2.5, 8.381, 8.254], [2.096, 2.129, 6.589], [8.59, 2.023, 6.39], [3.392, 7.315, 11.054], [5.71, 4.23, 5.616], [5.738, 3.947, 8.881], [9.551, 7.326, 14.196], [9.215, 8.071, 12.775], [9.669, 9.324, 11.831], [9.26, 5.734, 14.013], [1.685, 7.072, 7.718], [0.053, 6.23, 5.98], [9.991, 10.393, 6.106], [1.025, 9.971, 6.332], [4.099, 0.666, 16.054], [6.66, 10.376, 8.568], [6.28, 5.552, 6.404], [3.852, 8.416, 7.372], [5.303, 1.534, 5.316], [3.381, 3.003, 6.163], [5.571, 2.79, 7.742], [1.128, 8.597, 5.503], [2.407, 0.911, 12.969], [5.718, 0.02, 5.763], [2.946, 6.941, 5.412], [2.903, 3.117, 14.483], [5.403, 5.216, 15.876], [5.901, 9.623, 21.761], [5.834, 0.353, 17.844], [2.308, 5.747, 18.046], [5.899, 4.377, 21.762], [6.172, 8.079, 16.608], [7.652, 4.051, 23.573], [7.651, 9.302, 23.574], [4.149, 5.491, 22.056], [2.345, 0.576, 17.878], [5.19, 5.738, 17.851], [9.469, 1.428, 19.291], [9.4, 9.625, 21.757], [0.658, 1.608, 23.52], [7.65, 10.74, 22.047], [4.015, 9.895, 17.884], [0.569, 4.62, 18.105], [5.922, 1.57, 19.423], [9.403, 1.65, 21.566], [4.152, 1.608, 23.52], [2.397, 4.378, 21.763], [1.007, 4.152, 16.203], [1.944, 3.137, 18.589], [4.152, 10.738, 22.048], [0.717, 0.793, 19.977], [0.648, 4.048, 23.58], [8.381, 7.993, 15.147], [0.853, 8.358, 19.592], [5.9, 6.901, 21.571], [2.4, 8.154, 23.152], [7.388, 5.355, 19.878], [2.4, 2.902, 23.148], [3.788, 4.339, 18.496], [9.401, 2.904, 23.148], [5.23, 4.157, 12.001], [2.568, 7.524, 14.221], [0.646, 9.302, 23.574], [0.65, 5.489, 22.055], [9.715, 7.291, 19.514], [0.689, 0.841, 15.061], [2.403, 1.655, 21.56], [7.604, 7.769, 19.021], [2.516, 7.279, 19.343], [4.146, 4.048, 23.576], [5.856, 6.854, 19.447], [6.241, 8.486, 14.681], [9.403, 4.374, 21.761], [7.643, 1.612, 23.518], [0.606, 5.756, 19.933], [0.656, 6.861, 23.524], [0.649, 10.741, 22.047], [4.067, 5.738, 20.014], [2.405, 6.904, 21.568], [2.399, 9.629, 21.766], [9.4, 6.9, 21.57], [7.652, 6.86, 23.526], [7.713, 0.644, 19.936], [8.01, 7.302, 17.018], [5.898, 1.651, 21.562], [4.152, 9.298, 23.574], [5.901, 8.152, 23.152], [4.384, 8.248, 19.232], [9.472, 5.92, 17.981], [9.401, 8.157, 23.15], [4.051, 10.842, 19.804], [2.547, 8.472, 17.5], [5.898, 2.903, 23.146], [7.652, 5.49, 22.053], [4.15, 6.858, 23.53], [3.513, 5.896, 15.256], [9.858, 0.598, 17.577], [4.289, 2.814, 19.609], [7.893, 4.387, 18.363], [2.466, 1.572, 19.606], [7.403, 5.37, 16.795], [6.511, 3.703, 14.942], [8.651, 0.098, 11.741], [2.336, 2.084, 16.097], [0.661, 9.551, 16.868], [6.865, 2.832, 18.2], [9.636, 8.345, 17.64], [0.347, 4.725, 11.766], [0.449, 7.634, 14.935], [6.355, 6.318, 14.353], [7.579, 4.965, 13.948], [4.401, 8.302, 14.398], [6.018, 1.603, 15.881], [9.504, 3.363, 18.71], [7.874, 4.143, 12.349], [2.109, 4.721, 14.826], [4.364, 3.529, 16.705], [6.384, 9.488, 11.737], [0.421, 9.903, 12.659]]}, "run_times": ["melt and quench of 2 cells with the learned potential PET-MAD, 64 runs (166 atoms): 2,570 to 5,156 s each on 4 vCPUs (AMD EPYC, Intel Xeon).", "r²SCAN relaxation, 128 runs (166 atoms): 388 to 4,850 s each on 16 vCPUs (AMD EPYC, Intel Xeon).", "HSE06 single point, 4 runs (166 atoms): 879 to 1,239 s each on 16 vCPUs (AMD EPYC, Intel Xeon)."]}